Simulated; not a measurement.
{"formula": "KAg2AmTe4", "space_group": "I4mm", "property": "relaxed structure and formation energy", "method": {"name": "r²SCAN+rVV10", "program": "dft", "known_error": "On compounds of Pa to Cm in our tests, with or without rVV10, it missed over 50 measured formation enthalpies by 0.07 to 0.08 eV per atom and 147 volumes by 2.2% on average."}, "notes": ["DFT took every step of the relaxation. No distortion of lower symmetry was looked for, except any that an order of spins or orbitals brings, so the crystal may be unstable against one.", "The values with spin–orbit coupling rest on a further run, with no atom moved and the spins started along c. All the others leave it out. With Pa to Cm we haven't tested the coupling's effect on the formation energy against measurement, and it can differ much between functionals and between programs.", "The hull is built from a list of measured and predicted phases of these elements, in the same method. Most of those were relaxed by a learned potential and then loosely by DFT, which in a few left the potential's cell as it was.", "In our tests the cohesive energies of 22 transition metals missed by 0.4 eV per atom on average, and a compound carries its elements' errors in proportion.", "In our tests the cohesive energies of Th to Cm missed by up to 1 eV per atom.", "The density takes Am's mass number as 243.", "The states at the Fermi level are averaged over about 0.1 eV.", "A label such as Te1 counts that element's sites, in the structure's order.", "Our list of phases has no other structure of this formula, so none was compared.", "Nearly all the compounds of Am from which the hull is built are copies of like elements' compounds, so a missing competing phase is likelier than usual.", "A partly filled 5f shell has several states in r²SCAN, and a calculation can end in one that is up to 0.1 eV per atom above the lowest, with another gap and another ranking of the magnetic orders. In our tests, r²SCAN's volumes for metals with moments on americium ran from 4 to 15% too large. In our tests against measurement, r²SCAN bound trivalent americium too weakly, by about 0.8 eV for each Am atom, and tetravalent by 0.4. So it can make americium divalent where it really isn't.", "The moments on americium are the spins alone, without the orbital moment. In trivalent americium, the usual kind, the orbital moment cancels the spin, so americium may really have no moment.", "Americium has no stable isotope, so this crystal is radioactive.", "DFT can miss strong correlation in the 5f bands of americium, so the real states at the Fermi level may be quite different.", "r²SCAN+rVV10 can give a metal moments that are too large, or that the real one lacks, and can choose the wrong order."], "caution": "Some of these results are doubtful; see the notes after them.", "structure": {"cell": {"a": 4.46, "c": 22.952}, "sites": [["K", "2a", 0, 0, 0], ["Ag", "4b", 0, 0.5, 0.139], ["Am", "2a", 0, 0, 0.7661], ["Te", "2a", 0, 0, 0.2232], ["Te", "2a", 0, 0, 0.5635], ["Te", "4b", 0, 0.5, 0.3734]], "relaxed_in": "r²SCAN+rVV10", "before_relaxation": {"source": "a calculated one, made by putting other elements into a structure from the Materials Project or the Crystallography Open Database, with its cell estimated from like compounds, by learned potentials and a fit to DFT's volumes", "space_group": "I4mm", "cell": {"a": 4.523, "c": 23.963}, "sites": [["K", "2a", 0, 0, 0], ["Ag", "4b", 0, 0.5, 0.1392], ["Am", "2a", 0, 0, 0.7674], ["Te", "2a", 0, 0, 0.2217], ["Te", "2a", 0, 0, 0.5669], ["Te", "4b", 0, 0.5, 0.3734]]}}, "values": {"formation_energy_eV_per_atom": -0.776, "energy_above_hull_meV_per_atom": 2, "cohesive_energy_eV_per_atom": 3.26, "band_gap_eV": 0.0, "states_at_fermi_level_per_eV_per_atom": 0.47, "unenhanced_sommerfeld_coefficient_mJ_per_K2_per_mol_of_atoms": 1.11, "density_g_per_cm3": 7.33, "volume_Å3_per_atom": 28.54, "magnetic_order": "ferromagnetic", "kind_of_order_is_decided_in_this_method": false, "net_moment_μB_per_formula_unit": 6.74, "formation_energy_with_spin_orbit_eV_per_atom": -0.765, "band_gap_with_spin_orbit_eV": 0.0, "states_at_fermi_level_with_spin_orbit_per_eV_per_atom": 0.45, "dimensions_of_bonding": 3, "is_polar": true, "nearest_neighbours_Å": {"Ag–Te": 2.82, "Te–Te": 3.15, "Am–Te": 3.3, "K–Te": 3.47}, "neighbours": {"K": "8 Te (4 at 3.47 and 4 at 3.66 Å)", "Ag": "4 Te (2 at 2.82 and 2 at 2.95 Å), 4 Ag at 3.15 Å and 2 Am at 3.67 Å [AgTe₄ tetrahedron, angles 98 to 114°]", "Am": "8 Te (4 at 3.30 and 4 at 3.32 Å) and 4 Ag at 3.67 Å", "Te1": "4 Ag at 2.95 Å and 4 Am at 3.30 Å", "Te2": "4 Ag at 2.82 Å and 4 K at 3.47 Å", "Te3": "4 Te at 3.15 Å, 2 Am at 3.32 Å and 2 K at 3.66 Å"}, "shortest_distances_of_other_pairs_Å": {"K–Ag": 3.89}, "lowest_mixture_of_other_formulas": [{"formula": "AmTe2", "space_group": "P4/nmm", "share_of_atoms": 0.375, "formation_energy_eV_per_atom": -1.253, "structure_is_by_analogy": true}, {"formula": "K4Ag18Te11", "space_group": "Fm-3m", "share_of_atoms": 0.344, "formation_energy_eV_per_atom": -0.348, "structure_is_from": "the Materials Project"}, {"formula": "K2Te3", "space_group": "Pnma", "share_of_atoms": 0.156, "formation_energy_eV_per_atom": -0.858, "structure_is_from": "the Materials Project"}, {"formula": "KAg3Te2", "space_group": "C2/m", "share_of_atoms": 0.125, "formation_energy_eV_per_atom": -0.436, "structure_is_from": "the Materials Project"}], "energy_above_that_mixture_meV_per_atom": 2}, "notes_on_the_results": {"notes": ["Through its 4 Te, Ag shares edges with 4 Ag and 2 Am, and corners with 4 Ag (Ag–Te–Ag 98 to 104°) and 4 Am. Through its 8 Te, Am shares faces with 4 Am, edges with 4 Ag, and corners with 8 Ag and 4 Am. That count leaves out K.", "The formation energy is relative to bcc K, fcc Ag, double hcp Am (antiferromagnetic in r²SCAN+rVV10, unlike the real metal) and trigonal Te.", "The relaxed crystal is itself among the listed phases, one built by analogy with a form of KBaAg₂Te₄.", "The magnetic order is undecided, since the lowest states are too close to rank with confidence."]}, "run_times": {"relaxation_and_ground_state": ["r²SCAN+rVV10 single point, 8 runs (spin-polarised): from 42 s (8 atoms, 64 k-points, light settings) to 2.6 min (8 atoms, 49 k-points) on 4 vCPUs (Intel Xeon), summing to 11 min.", "r²SCAN+rVV10 single point, 7 runs (spin-polarised): from 33 s (16 atoms, 32 k-points, light settings) to 4.3 min (32 atoms, 72 k-points, light settings) on 16 vCPUs (Intel Xeon), summing to 10 min.", "r²SCAN+rVV10 relaxation (8 atoms, 144 k-points, spin-polarised, 7 steps): 4.0 min on 16 vCPUs (Intel Xeon).", "r²SCAN+rVV10 single point with band energies (8 atoms, 512 k-points, bands at 127 k-points, spin-polarised): 2.8 min on 16 vCPUs (Intel Xeon).", "r²SCAN+rVV10 single point with density of states (8 atoms, 147 k-points, 1,176-point k-mesh for the density of states, spin-polarised): 61 s on 16 vCPUs (Intel Xeon).", "r²SCAN+rVV10+SOC single point with density of states (8 atoms, 147 k-points, 1,176-point k-mesh for the density of states): 4.4 min on 16 vCPUs (Intel Xeon).", "Together these used 6.8 vCPU-hours."]}}